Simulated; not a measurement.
{"formula": "Bi3RuO7", "space_group": "C222_1", "property": "a calculation that gave no result", "of": {"calculation": "the electrons' response", "settings": {"functional": "hse06"}}, "method": {"name": "the electrons' response in HSE06, for the crystal as relaxed in r²SCAN", "program": "dft"}, "notes": ["The remaining notes are on the crystal's structure and ground state.", "The magnetic orders were compared without spin–orbit coupling, which is strong on Ru, and can change which is lowest.", "r²SCAN can choose the wrong magnetic order, or give one to a crystal that really has none."], "caution": "The crystal's structure or ground state is in some doubt; see the notes after the results.", "structure": {"cell": {"a": 7.784, "b": 10.733, "c": 7.5}, "sites": [["Bi", "4a", 0.0438, 0, 0], ["Bi", "8c", 0.2354, 0.2629, 0.7585], ["Ru", "4a", 0.5012, 0, 0], ["O", "4b", 0, 0.1358, 0.25], ["O", "4b", 0, 0.5527, 0.25], ["O", "4b", 0, 0.862, 0.25], ["O", "8c", 0.1684, 0.3715, 0.0389], ["O", "8c", 0.1983, 0.3816, 0.4671]], "relaxed_in": "r²SCAN", "starting_structure": "a calculated one from the Alexandria database"}, "ground_state": {"method": "r²SCAN", "program": "dft", "energy_above_hull_meV_per_atom": 14, "magnetic_order": "antiferromagnetic"}, "notes_on_the_results": {"notes": ["It was stopped before it finished.", "The remaining notes are on the crystal's structure and ground state.", "The ground state's band edges weren't searched for again with spin–orbit coupling, so its gap with that may be too wide.", "Without a U, the gap in r²SCAN of a compound with moments on an open d shell can be several times too narrow."]}, "run_times": {"this_calculation": ["HSE06 single point (44 atoms, 18 k-points, spin-polarised): 3.5 min on 16 vCPUs (AMD EPYC).", "HSE06 DFPT permittivity and Born charges with their ground state, unfinished (44 atoms, 18 k-points, spin-polarised): 10 h on 32 vCPUs (Intel Xeon).", "Together these used 321 vCPU-hours."]}}